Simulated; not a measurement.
{"material": "P4/mmm CoPt(100) on P-3m1 Sb₂Te(0001)", "family": "joints between two conductors", "design": {"substrate": "Sb2Te", "film": "CoPt", "fit": 1}, "method": "One abrupt interface between two stoichiometric slabs in vacuum, at 0 K, with the film strained to the substrate. Indices are on the axes of each space group's standard setting. Each crystal was relaxed beforehand in r²SCAN+rVV10 in VASP. The learned potential PET-MAD ranked its faces and endings, and with D3 chose the arrangement, and but for magnetic metals and some other magnets set the film's thinning and inner displacements and each slab's far face, which DFT holds as they are. r²SCAN+rVV10 in our DFT code (PAW, 480 eV, dipole correction) relaxed up to 6 Å on each side of the interface, and the same atoms of each slab alone, for up to three pairs of endings. The values are those of the pair with the highest work of separation less the cost of its two cuts, which is the potential's less what the bare slabs gain in DFT.", "check_against_measurements": {"summary": "The works were compared with published values for 30 pairs. The 6 pairs of solid elements, whose values rest on estimated surface energies, were 0.27 J/m² off (root mean square), but the 24 of a metal on a carbide, nitride or boride, mostly measured as liquid drops and then raised by 28% (the median by which the solid metals' calculated surface energies exceed their liquids' measured surface tensions), were 1.3 J/m² too high on average, and their differences hardly beat predicting none (1.15 against 1.26 J/m²). The work functions of 41 faces, nearly all of elements, were 0.31 eV off, and 0.11 eV too low on average. Works between other compounds, and the distance, are unchecked. About a fifth of the library was added after this comparison: most of its magnets, ordered alloys and semimetals, every crystal of over 24 atoms, and those with Pr, Nd or a noble gas.", "properties": {"work of separation": {"bar": "missed, with an error in a change of 1.18 J/m², against a bar of 0.45 and 1.44 for predicting no change", "least_change_taken_as_resolved": "1.45 J/m²"}, "contact potential": {"bar": "missed, with an error in a change of 0.41 eV, against a bar of 0.30 and 0.82 for predicting no change", "least_change_taken_as_resolved": "0.45 eV"}}}, "warnings": ["Nothing tests how far the two crystals would react in time, or whether this interface could be grown. Other faces, endings or oxygen contents can give very different values."], "caution": "Some of these results are doubtful; see the notes after them.", "substrate": {"formula": "Sb2Te", "space_group": "P-3m1", "lattice_lengths_A": [4.316, 4.316, 17.768], "face": "(0001)", "cells_in_the_ending": 1, "outer_planes_before_relaxing": "Sb, Sb at 1.5 Å", "on_the_relaxed_bare_face": "each element's outermost atom lies at a depth of 0.0 Å for Sb and 7.9 Å for Te", "bare_work_function_eV": 4.34}, "film": {"formula": "CoPt", "space_group": "P4/mmm", "lattice_lengths_A": [2.672, 2.672, 3.711], "face": "(100)", "cells_in_the_ending": 1, "outer_planes_before_relaxing": "Pt, Co at 1.3 Å, Pt at 2.7 Å", "on_the_relaxed_bare_face": "each element's outermost atom lies at a depth of 0.0 Å for Pt and 1.3 Å for Co", "note": "The lattice lengths are the unstrained crystal's, and the bare levels the strained film's.", "bare_work_function_eV": 4.73}, "fit": "8 cells of CoPt(100) on 5 of Sb₂Te(0001), with [001] along [1-100], in 80.7 Å² and 125 atoms; the film is strained by +0.9% and +0.7% in the plane and −0.9% along its normal", "values": {"work_of_separation_J_per_m2": 2.16, "shortest_distance_across_A": 2.63, "contact_potential_eV": 0.39}, "standard_errors": {"contact_potential_eV": 0.09}, "definitions": {"work_of_separation_J_per_m2": "The energy to part the interface into two relaxed slabs, with the film still strained.", "shortest_distance_across_A": "The shortest distance between an atom of the substrate and one of the film.", "contact_potential_eV": "The film's work function less the substrate's, on the bare faces that join.", "standard_errors": "Rough allowances for tied endings, a field in a slab, charge in r²SCAN's bands or a semimetal's gap on the k-mesh. They aren't statistical, and leave out the method's own error."}, "search": ["the learned potential PET-MAD, with D3's dispersion, relaxed 32 placings of 4 pairs of endings, and has a work of separation of 2.67 J/m² for this one", "Sb₂Te ends, before relaxing and in one cell of its face, in Sb, Sb at 1.5 Å", "CoPt ends, before relaxing and in one cell of its face, in Pt, Co at 1.3 Å, Pt at 2.7 Å", "CoPt's (100) is (110) on the fcc-like axes that are often used for it", "the potential has no spin, and was given Ni in place of Co", "in the search, ferromagnetic CoPt kept its bulk's structure throughout"], "other_endings": ["in the same DFT with CoPt ending in Co, Pt at 1.3 Å, Co at 2.7 Å, which ranks 0.46 J/m² behind: contact potential +0.18 eV and work of separation 1.41 J/m², with a bare work function of 4.52 eV for CoPt and Co–Sb nearest across (its joined cell's furthest atom, of Sb, moved 1.94 Å; less sure, for a rearranged joined cell)", "in the same DFT with Sb₂Te ending in Te, Sb at 1.7 Å and CoPt ending in Co, Pt at 1.3 Å, Co at 2.7 Å, which ranks 0.69 J/m² behind: contact potential +0.12 eV and work of separation 1.17 J/m², with a bare work function of 4.40 eV for Sb₂Te, a bare work function of 4.52 eV for CoPt and Co–Te nearest across (its joined cell's furthest atom, of Sb, moved 1.34 Å; less sure, for a rearranged joined cell and the start of a reaction or of mixing)"], "bonding": "shortest distance across 2.63 Å (Pt–Sb, the film's atom first); contacts within 1.17 times their covalent radii and 0.7 Å of both atoms' shortest: Pt–Sb 22.3 per nm² at 2.63–2.88 Å, Co–Sb 3.7 per nm² at 2.88–2.99 Å", "structure": {"cell_A": [[0.0, 7.475, 0.0], [-10.789, -3.738, 0.0], [0.0, 0.0, 43.2]], "symbols": "Te Sb Te Sb Te Sb Sb Sb Sb Te Sb Te Sb Te Sb Sb Sb Sb Te Sb Te Sb Te Sb Sb Sb Sb Te Sb Te Sb Te Sb Sb Sb Sb Te Sb Te Sb Te Sb Sb Sb Sb Co Pt Co Pt Co Pt Co Pt Co Pt Co Pt Co Pt Co Pt Co Pt Co Pt Co Pt Co Pt Co Pt Co Pt Co Pt Co Pt Co Pt Co Pt Co Pt Co Pt Co Pt Co Pt Co Pt Co Pt Co Pt Co Pt Co Pt Co Pt Co Pt Co Pt Co Pt Co Pt Co Pt Co Pt Co Pt Co Pt Co Pt Co Pt Co Pt Co Pt", "substrate_atoms": 45, "positions_from_the_learned_potential_A": [[-8.63, 2.49, 7.28], [-6.47, 1.25, 8.96], [-8.63, 0.0, 10.92], [-8.63, 2.49, 12.84], [-6.47, 1.25, 14.53], [-8.63, -0.0, 17.08], [-8.63, 2.56, 18.65], [-6.38, 1.14, 20.6], [-8.11, -0.07, 22.63], [-4.32, 2.49, 7.28], [-2.15, 1.25, 8.96], [-4.32, 0.0, 10.92], [-4.32, 2.49, 12.84], [-2.16, 1.25, 14.53], [-4.32, -0.0, 17.08], [-4.29, 2.52, 18.64], [-2.06, 1.16, 20.77], [-4.24, -0.0, 22.21], [-6.47, -1.24, 7.28], [-4.31, 4.99, 8.96], [-6.47, 3.74, 10.92], [-6.47, -1.25, 12.84], [-4.32, 4.98, 14.53], [-6.47, 3.74, 17.08], [-6.5, -1.22, 18.64], [-4.41, 4.88, 20.6], [-6.56, 3.74, 22.21], [-10.79, -1.24, 7.28], [-8.63, -2.49, 8.96], [-10.79, -3.74, 10.92], [0.0, 2.49, 12.84], [-8.63, -2.49, 14.53], [0.0, 0.0, 17.08], [-0.0, 2.49, 18.58], [-8.73, -2.58, 20.75], [-0.0, 0.06, 22.57], [-2.16, 6.23, 7.28], [-10.78, 1.25, 8.96], [-2.16, 3.74, 10.92], [-2.16, 6.23, 12.84], [0.0, 4.98, 14.53], [-2.16, 3.74, 17.08], [-2.16, 6.3, 18.65], [-0.01, 4.78, 21.68], [-2.7, 3.67, 22.64], [-5.4, -0.02, 35.92], [-6.75, 1.84, 34.6], [-5.4, -0.02, 33.27], [-6.75, 1.84, 31.95], [-5.4, -0.02, 30.62], [-6.75, 1.84, 29.3], [-5.4, -0.02, 27.98], [-6.75, 1.84, 26.65], [-5.4, -0.02, 25.33], [-6.75, 1.84, 24.01], [-5.4, 3.71, 35.92], [-6.75, -1.89, 34.6], [-5.4, 3.71, 33.27], [-6.75, -1.89, 31.95], [-5.4, 3.71, 30.62], [-6.75, -1.89, 29.3], [-5.4, 3.71, 27.98], [-6.75, -1.89, 26.65], [-5.4, 3.71, 25.33], [-6.75, -1.89, 24.01], [-8.1, -0.02, 35.92], [-9.45, 1.84, 34.6], [-8.1, -0.02, 33.27], [-9.45, 1.84, 31.95], [-8.1, -0.02, 30.62], [-9.45, 1.84, 29.3], [-8.1, -0.02, 27.98], [-9.45, 1.84, 26.65], [-8.1, -0.02, 25.33], [-9.45, 1.84, 24.01], [-8.1, 3.71, 35.92], [-9.45, -1.89, 34.6], [-8.1, 3.71, 33.27], [-9.45, -1.89, 31.95], [-8.1, 3.71, 30.62], [-9.45, -1.89, 29.3], [-8.1, 3.71, 27.98], [-9.45, -1.89, 26.65], [-8.1, 3.71, 25.33], [-9.45, -1.89, 24.01], [-0.01, 3.71, 35.92], [-1.36, 5.58, 34.6], [-0.01, 3.71, 33.27], [-1.36, 5.58, 31.95], [-0.01, 3.71, 30.62], [-1.36, 5.58, 29.3], [-0.01, 3.71, 27.98], [-1.36, 5.58, 26.65], [-0.01, 3.71, 25.33], [-1.36, 5.58, 24.01], [-0.01, 7.45, 35.92], [-1.36, 1.84, 34.6], [-0.01, 7.45, 33.27], [-1.36, 1.84, 31.95], [-0.01, 7.45, 30.62], [-1.36, 1.84, 29.3], [-0.01, 7.45, 27.98], [-1.36, 1.84, 26.65], [-0.01, 7.45, 25.33], [-1.36, 1.84, 24.01], [-2.7, 3.71, 35.92], [-4.05, 5.58, 34.6], [-2.7, 3.71, 33.27], [-4.05, 5.58, 31.95], [-2.7, 3.71, 30.62], [-4.05, 5.58, 29.3], [-2.7, 3.71, 27.98], [-4.05, 5.58, 26.65], [-2.7, 3.71, 25.33], [-4.05, 5.58, 24.01], [-2.7, -0.02, 35.92], [-4.05, 1.84, 34.6], [-2.7, -0.02, 33.27], [-4.05, 1.84, 31.95], [-2.7, -0.02, 30.62], [-4.05, 1.84, 29.3], [-2.7, -0.02, 27.98], [-4.05, 1.84, 26.65], [-2.7, -0.02, 25.33], [-4.05, 1.84, 24.01]], "relaxed_positions_A": [[-8.63, 2.49, 7.28], [-6.47, 1.25, 8.96], [-8.63, 0.0, 10.92], [-8.63, 2.49, 12.84], [-6.47, 1.25, 14.53], [-8.63, 0.0, 17.08], [-8.63, 2.54, 18.64], [-6.4, 1.18, 20.6], [-8.13, -0.13, 22.56], [-4.32, 2.49, 7.28], [-2.15, 1.25, 8.96], [-4.32, 0.0, 10.92], [-4.32, 2.49, 12.84], [-2.16, 1.25, 14.53], [-4.32, 0.0, 17.08], [-4.3, 2.52, 18.63], [-2.09, 1.2, 20.66], [-4.24, 0.05, 22.18], [-6.47, -1.24, 7.28], [-4.31, 4.99, 8.96], [-6.47, 3.74, 10.92], [-6.47, -1.25, 12.84], [-4.32, 4.98, 14.53], [-6.47, 3.74, 17.08], [-6.5, -1.22, 18.63], [-4.4, 4.92, 20.6], [-6.56, 3.79, 22.18], [-10.79, -1.24, 7.28], [-8.63, -2.49, 8.96], [-10.79, -3.74, 10.92], [0.0, 2.49, 12.84], [-8.63, -2.49, 14.53], [0.0, 0.0, 17.08], [-0.01, 2.49, 18.57], [-8.71, -2.53, 20.66], [-0.01, 0.11, 22.44], [-2.16, 6.23, 7.28], [-10.78, 1.25, 8.96], [-2.16, 3.74, 10.92], [-2.16, 6.23, 12.84], [0.0, 4.98, 14.53], [-2.16, 3.74, 17.08], [-2.16, 6.28, 18.64], [-0.01, 4.86, 21.58], [-2.67, 3.61, 22.56], [-5.41, -0.03, 35.97], [-6.75, 1.84, 34.65], [-5.41, -0.03, 33.32], [-6.75, 1.84, 32.0], [-5.41, -0.03, 30.67], [-6.75, 1.84, 29.35], [-5.4, -0.03, 28.03], [-6.75, 1.83, 26.69], [-5.4, -0.02, 25.43], [-6.74, 1.88, 24.02], [-5.41, 3.71, 35.97], [-6.75, -1.9, 34.65], [-5.41, 3.71, 33.32], [-6.75, -1.9, 32.0], [-5.41, 3.71, 30.67], [-6.75, -1.9, 29.35], [-5.41, 3.71, 28.04], [-6.75, -1.89, 26.72], [-5.4, 3.72, 25.43], [-6.72, -1.86, 24.07], [-8.1, -0.03, 35.97], [-9.45, 1.84, 34.65], [-8.1, -0.03, 33.32], [-9.45, 1.84, 32.0], [-8.1, -0.03, 30.67], [-9.45, 1.84, 29.35], [-8.11, -0.03, 28.05], [-9.45, 1.84, 26.66], [-8.09, -0.03, 25.45], [-9.45, 1.79, 23.93], [-8.1, 3.71, 35.97], [-9.45, -1.9, 34.65], [-8.1, 3.71, 33.32], [-9.45, -1.9, 32.0], [-8.1, 3.71, 30.67], [-9.45, -1.9, 29.35], [-8.1, 3.7, 28.05], [-9.45, -1.9, 26.7], [-8.1, 3.69, 25.41], [-9.43, -1.96, 24.04], [-0.01, 3.71, 35.97], [-1.36, 5.58, 34.65], [-0.01, 3.71, 33.32], [-1.36, 5.58, 32.0], [-0.01, 3.71, 30.67], [-1.36, 5.58, 29.35], [-0.01, 3.71, 28.03], [-1.36, 5.58, 26.66], [-0.01, 3.68, 25.39], [-1.35, 5.53, 23.94], [-0.01, 7.44, 35.97], [-1.36, 1.84, 34.65], [-0.01, 7.44, 33.32], [-1.36, 1.84, 32.0], [-0.01, 7.44, 30.67], [-1.36, 1.84, 29.35], [-0.01, 7.44, 28.02], [-1.36, 1.83, 26.7], [-0.0, 7.41, 25.42], [-1.36, 1.78, 24.04], [-2.71, 3.71, 35.97], [-4.06, 5.58, 34.65], [-2.71, 3.71, 33.32], [-4.06, 5.58, 32.0], [-2.71, 3.71, 30.67], [-4.06, 5.58, 29.35], [-2.71, 3.71, 28.05], [-4.06, 5.57, 26.69], [-2.71, 3.71, 25.45], [-4.06, 5.61, 24.02], [-2.71, -0.03, 35.97], [-4.06, 1.84, 34.65], [-2.71, -0.03, 33.32], [-4.06, 1.84, 32.0], [-2.71, -0.03, 30.67], [-4.06, 1.84, 29.35], [-2.71, -0.03, 28.05], [-4.05, 1.85, 26.72], [-2.7, -0.04, 25.41], [-4.07, 1.87, 24.07]], "largest_force_eV_per_A": 0.053}, "notes_on_the_results": {"warnings": ["Sb₂Te has few states at its Fermi level, which its faces, strain or doping can therefore move, and it's calculated without spin–orbit coupling. On this k-mesh its slab shows a gap of 0.17 eV, within which that level is unsure, and the standard errors allow half of it."]}, "run_times": ["structure search with the learned potential PET-MAD and D3 (125 atoms): 182 s on 16 vCPUs (AMD EPYC).", "r²SCAN+rVV10 relaxation of a slab in our DFT code, 8 runs (45 to 125 atoms): 37 to 4,188 s each on 16 vCPUs (AMD EPYC, Intel Xeon).", "r²SCAN+rVV10 single point of a slab in our DFT code, 5 runs (80 to 125 atoms): 112 to 2,584 s each on 60 vCPUs (AMD EPYC, Intel Xeon).", "r²SCAN+rVV10 single point of a slab in our DFT code, 2 runs (45 atoms): 53 to 110 s each on 16 vCPUs (AMD EPYC)."]}